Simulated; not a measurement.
{"formula": "CsLi2UBr6", "space_group": "C2/c", "property": "orbital make-up of the electronic states", "method": {"name": "r²SCAN+U (U = 1 eV on uranium), with Löwdin's projections of the states", "program": "dft", "known_error": "We haven't tested it with a U on an f shell, and without a U another choice of orbitals often changes a share by 10 to 60% of itself, and typically moves a centre by 0.1 eV, or by 0.3 for an early metal's d and 0.7 for a metal's p."}, "notes": ["The DFT code projects the states on free atoms' orbitals, made orthogonal by Löwdin's method, and our own script averages over energy, so counts and shares are approximate.", "A shell's centre is the mean energy of the middle 80% of its filled states, over all its element's atoms, and its marks are the means around their 10% and 90% points. Its count includes its share of the bonds, so a formally empty shell has one too.", "Energies are from the valence-band top, and states are counted down to −12 eV, or −17 for Cs 5p, U 6d and Br 4p. A shell may have gaps between its marks, so its centre is a mean and needn't be a level. Weight in a distant band can pull a mark far out, and the centre too.", "The U lowers the filled states of the shell that it acts on and raises the empty ones, so these figures depend on its size.", "In reality the 5f states of U are much changed by spin–orbit coupling and by correlation, which are left out, so their figures are only a rough guide.", "The shares of the highest filled and the lowest empty state are means over any states that are degenerate with them. Those within 0.3 eV can differ, since a flatter band nearby can outweigh that state.", "The rest of the states lies in shells that aren't named, such as most elements' outer s, or in no orbital, as between the atoms. Most metals' empty p shells aren't projected on, so their neighbours' counts and shares take in part of that weight.", "The empty d shell of Cs isn't projected on, so the other atoms' shares take in part of that weight.", "The d shell of U is wide enough to take in part of the neighbours' states, so its weight in the filled states can be too high.", "These states are calculated without spin–orbit coupling, which would split Br 4p and Cs 5p.", "The remaining notes are on the crystal's structure and ground state.", "The ground state's moments on uranium are the spins alone, without the orbital moments that spin–orbit coupling brings. The real moments on uranium, and their order, may be quite different, or they may vanish.", "In our tests on UO₂, CeO₂ and CeF₃, the gap in r²SCAN+U was about 1 to 3 eV too narrow (against the measured gaps in Chen and Kaltsoyannis, J. Phys. Chem. C 126, 11426, 2022; Lukens et al., Chemical Science, 2023; and Itoh et al., Journal of Luminescence, 2009).", "With spin–orbit coupling a gap in r²SCAN+U is usually too narrow, so it needn't be nearer the real one than the gap without.", "r²SCAN+U can choose the wrong magnetic order, or give one to a crystal that really has none."], "caution": "The crystal's structure or ground state is in some doubt; see the notes after the results.", "structure": {"cell": {"a": 14.165, "b": 13.883, "c": 8.674, "beta": 112.03}, "sites": [["Cs", "4e", 0, 0.0921, 0.25], ["Li", "8f", 0.196, 0.433, 0.1155], ["U", "4e", 0, 0.7116, 0.25], ["Br", "8f", 0.0761, 0.3031, 0.1073], ["Br", "8f", 0.126, 0.128, 0.708], ["Br", "8f", 0.1669, 0.4302, 0.7997]], "relaxed_in": "r²SCAN+U (U = 1 eV on uranium)", "starting_structure": "a calculated one from the Alexandria database"}, "values": {"filled_shells": {"Cs 5p": {"electrons_per_atom": 6.0, "centre_eV": -8.83, "lower_mark_eV": -8.9, "upper_mark_eV": -8.8}, "U 6d": {"electrons_per_atom": 1.7, "centre_eV": null, "lower_mark_eV": null, "upper_mark_eV": -3.1}, "U 5f": {"electrons_per_atom": 3.2, "centre_eV": -0.1, "lower_mark_eV": -1.7, "upper_mark_eV": 0.0}, "Br 4p": {"electrons_per_atom": 5.5, "centre_eV": -3.25, "lower_mark_eV": -4.2, "upper_mark_eV": -2.6}}, "shares_within_0.3_eV_of_the_valence_band_top_percent": {"U 5f": 95, "Br 4p": 4, "the rest": 1}, "shares_within_0.3_eV_of_the_conduction_band_bottom_percent": {"U 5f": 77, "U 6d": 14, "Br 4p": 4, "the rest": 5}, "shares_of_the_highest_filled_state_percent": {"U 5f": 93, "Br 4p": 6}, "shares_of_the_lowest_empty_state_percent": {"U 5f": 71, "U 6d": 20, "Br 4p": 4, "the rest": 5}, "other_spins_edge_below_the_valence_band_top_eV": 2.31, "other_spins_edge_above_the_conduction_band_bottom_eV": 0.24, "top_and_bottom_have_opposite_spins": false}, "ground_state": {"method": "r²SCAN+U", "program": "dft", "energy_above_hull_meV_per_atom": 67, "magnetic_order": "ferromagnetic", "kind_of_order_is_decided_in_this_method": false}, "notes_on_the_results": {"notes": ["Part of U 6d lies far down, among the s bands, which pull its lower mark down to −15.4 eV, and can pull its centre too, which comes out at −5.26 eV, so neither is given as a value.", "The highest energy at which Cs 5p holds most of the states is −8.76 eV, and the next band begins 4.05 eV above that.", "The remaining notes are on the crystal's structure and ground state.", "The magnetic order is undecided, since the lowest states are too close to rank with confidence.", "The electrons with a U may settle in several states, and this is the lowest that a search found in this cell."]}, "run_times": {"this_property": ["r²SCAN+U single point with density of states (20 atoms, 3×3×3 k-mesh, 252-point k-mesh for the density of states, spin-polarised): 2.2 min on 16 vCPUs (Intel Xeon)."]}}